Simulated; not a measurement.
{"series": "NiCp(NO)* → Ni(NO)* + (Cp)* (Cp is cyclopentadienyl, C5H5) on δ-Ni₂Si(100)", "what_changes": "the layer that covers the face", "about": "These values are gathered from the members' own records, and the series may have further members that aren't given here. A pair of members is compared in the methods that have both. The methods disagree on it if two put it in opposite orders, each by more than any stated margin, and it's otherwise too close to tell if one is within that margin. Signs are counted likewise. A percentage is null where the mean size is within the margin. Agreement between methods doesn't show that they're right.", "quantities": [{"quantity": "the top above the free molecule, in eV", "methods_and_checks": ["Plane-wave PAW DFT. rev-vdW-DF2 made the structures and vibrations, from starts that learned potentials proposed, and r²SCAN+rVV10, optB88-vdW and RPBE are single points on those structures. optB88-vdW is close kin to rev-vdW-DF2, so their agreement shows little. RPBE has no dispersion, so it binds large fragments too weakly, to the slab and to each other. A star marks what is adsorbed. Energies are electronic, with no zero-point energy unless they say so. PET-MAD ran with D3 dispersion. A covered cell keeps its whole layer, and no barrier to getting through that is counted. Against 15 barriers of small molecules on Ru, Rh, Ir and NiAl, derived from measurements (three are those of functionals that match molecular beams, one of them RPBE), the mean absolute error was 0.41 eV (46% of the mean size) in rev-vdW-DF2, 0.50 (55%) in r²SCAN+rVV10, 0.35 (39%) in optB88-vdW and 0.16 (18%) in RPBE. On average rev-vdW-DF2 put the 7 from the gas 0.56 eV (77%) too low, the 5 splittings on the surface 0.29 eV (31%) too low and the 3 recombinations 0.28 eV (22%) too high. In rev-vdW-DF2, 29 differences between them of over 0.2 eV (0.87 on average) were 58% off, and 86% had the right sign. So rev-vdW-DF2 missed our pass mark (0.2 eV and 25%, with differences under 50% off and 85% right in sign). RPBE met it. Trends between faces are barely tested. No measured case had a halogen, a precursor or a large ligand, or was on Mo or a silicide. That check is of clean faces. Among spectators only two values were checked, water's binding among O on Ru and CO's barrier to burning among O on Rh (with 0.44 of a layer, against the measured 0.5), and the mean absolute error was 0.18 eV (20% of the mean size) in rev-vdW-DF2, 0.33 (37%) in r²SCAN+rVV10, 0.18 (21%) in optB88-vdW and 0.27 (30%) in RPBE. These are too few for a pass."], "members": [{"member": "none", "rev-vdW-DF2": -1.85, "r²SCAN+rVV10": -2.07, "optB88-vdW": -1.82, "RPBE": -0.34}, {"member": "N(CH3)2*, 3 in the cell, or 2.9 a nm²", "note": "Its own record lists doubts. ", "r²SCAN+rVV10": -1.11, "optB88-vdW": -0.76, "RPBE": 1.41}, {"member": "Cl*, 4 in the cell, or 3.8 a nm²", "note": "Its own record lists doubts. ", "rev-vdW-DF2": -1.3, "r²SCAN+rVV10": -1.63, "optB88-vdW": -1.4, "RPBE": 0.54}, {"member": "I*, 5 in the cell, or 4.8 a nm²", "note": "Its own record lists doubts.", "optB88-vdW": -0.67, "RPBE": 1.67}, {"member": "CH3*, 6 in the cell, or 5.7 a nm²", "note": "Its own record lists doubts. ", "rev-vdW-DF2": 0.05, "r²SCAN+rVV10": -0.11, "optB88-vdW": -0.16, "RPBE": 1.93}, {"member": "H*, 8 in the cell, or 7.6 a nm²", "note": "Its own record lists doubts. ", "rev-vdW-DF2": -0.82, "r²SCAN+rVV10": -1.2, "optB88-vdW": -0.82, "RPBE": 1.07}, {"member": "Si*, 14 in the cell, or 13.4 a nm²", "note": "The reactants are still whole on both sides of this saddle, so it only changes how they're bound. Its own record lists doubts.", "rev-vdW-DF2": -1.23, "r²SCAN+rVV10": -1.55, "optB88-vdW": -1.34, "RPBE": 0.08}, {"member": "Ni*, 24 in the cell, or 22.9 a nm²", "note": "Its own record lists doubts.", "rev-vdW-DF2": -3.61, "r²SCAN+rVV10": -3.74, "optB88-vdW": -3.59, "RPBE": -1.69}]}]}